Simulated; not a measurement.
{"formula": "SrCuPS4", "space_group": "I-4", "property": "Pockels effect", "method": {"name": "r²SCAN perturbation theory for χ⁽²⁾, the Raman tensors and the Born charges, and r²SCAN+rVV10 finite displacements for the vibrations at Γ, in a clamped cell at 0 K and at low optical frequency", "program": "The DFT code, with our own scripts for combining those by Veithen, Gonze and Ghosez's formula", "known_error": "In our tests on ten bulk crystals with gaps over 1.5 eV in r²SCAN, a main entry was typically 16% from the measured one and 0.6 to 1.3 times it, but three or four times off against films of AlN and GaN, and other entries were rougher."}, "notes": ["r is in Voigt's notation, with x, y and z along a, b and c. Symmetry gives the entries that aren't listed, and all change sign in the inverted crystal.", "Each largest value is over all polarisations of the light and directions of the field. The field's sense, which isn't given, is the one that makes r positive, and its parts' signs follow that.", "A field E changes the refractive index n by −n³rE/2.", "Copper's filled 3d levels lie too high in r²SCAN, which often makes the gap far too narrow, so the electrons' response may be several times too large.", "The remaining notes are on the crystal's structure and ground state.", "r²SCAN+rVV10 puts Cu's and Ag's filled d levels too high, so such a compound's gap is typically 0.6 to 1.1 eV too narrow, and can close."], "structure": {"cell": {"a": 6.572, "c": 7.772}, "sites": [["Sr", "2a", 0, 0, 0], ["Cu", "2b", 0, 0, 0.5], ["P", "2c", 0, 0.5, 0.25], ["S", "8g", 0.1543, 0.2632, 0.3672]], "relaxed_in": "r²SCAN+rVV10", "starting_structure": "a calculated one from the Alexandria database"}, "values": {"largest_r_pm_per_V": 10.9, "largest_n3r_pm_per_V": 127, "largest_n3r_over_the_permittivity_along_the_field_pm_per_V": 12.3, "of_the_largest_r": {"light_polarised": "at θ = 49° from z and φ = 10° from x", "field": "at θ = 69° from z and φ = 26° from x", "electrons_part_pm_per_V": 6.13, "ions_part_pm_per_V": 4.75, "clamped_permittivity_along_the_field": 10.4, "vibrations_that_give_most": [{"frequency_cm-1": 53, "part_pm_per_V": 3.46, "kinetic_energy": "81% on S and 11% on Cu"}, {"frequency_cm-1": 339, "part_pm_per_V": 1.12, "kinetic_energy": "81% on S and 11% on P"}]}, "r_pm_per_V": {"r51": 8.3, "r13": 6.43, "r41": 6.02, "r63": 2.37}, "electrons_parts_pm_per_V": {"r51": 5.36, "r13": 4.59, "r41": 2.07, "r63": 1.78}, "ions_parts_pm_per_V": {"r51": 2.95, "r13": 1.83, "r41": 3.95, "r63": 0.59}, "refractive_indices_for_light_polarised": {"across c": 2.345, "along c": 2.172}}, "ground_state": {"method": "r²SCAN+rVV10", "program": "dft", "energy_above_hull_meV_per_atom": 114, "magnetic_order": "none"}, "notes_on_the_results": {"notes": ["The electrons' response keeps r²SCAN's own gap, which is about 2.3 eV on its k-mesh, though a mesh can miss the band edges. The cell is clamped, as above its acoustic resonances, so the part that a piezoelectric strain adds is left out.", "The product n³r is largest for about the same light and field as r.", "The ratio of n³r to the clamped permittivity along the field is largest for about the same light and field as r."]}, "run_times": {"this_property": ["r²SCAN DFPT Raman tensors and χ⁽²⁾ with their ground state (7 atoms, 4×4×4 k-mesh, further k-points of its own for the field's response): 17 s on 16 vCPUs (AMD EPYC).", "r²SCAN+rVV10 finite-difference Γ-point phonons with their ground state (7 atoms, 96 k-points): 22 s on 16 vCPUs (AMD EPYC).", "r²SCAN DFPT permittivity and Born charges with their ground state (7 atoms, 96 k-points, further k-points of its own for the field's response): 7 s on 16 vCPUs (AMD EPYC).", "Together these used 12 vCPU-minutes."]}}